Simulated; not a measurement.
{"formula": "Rb2CaZrSe4", "space_group": "P2/m", "property": "effective masses", "method": {"name": "r²SCAN+rVV10 without spin–orbit coupling or phonons, as the bare bands' conductivity masses, averaged over each edge's carriers at 300 K", "program": "The DFT code and BoltzTraP2 26.3.1", "known_error": "In our tests against HSE06 with spin–orbit coupling, r²SCAN's mean masses were 8% off for the electrons of 12 semiconductors and 13% off for the holes of nine, which were mostly too light."}, "notes": ["A carrier's mass is the harmonic mean over directions.", "The distance to the next band is the least at one k-point, among the states within 0.1 eV of the edge."], "caution": "The crystal's structure or ground state is in some doubt; see the notes after the results.", "structure": {"cell": {"a": 7.222, "b": 4.104, "c": 8.181, "beta": 106.45}, "sites": [["Rb", "1a", 0, 0, 0], ["Rb", "1e", 0.5, 0.5, 0], ["Ca", "1f", 0, 0.5, 0.5], ["Zr", "1g", 0.5, 0, 0.5], ["Se", "2m", 0.2562, 0, 0.6946], ["Se", "2n", 0.2876, 0.5, 0.3083]], "relaxed_in": "r²SCAN+rVV10", "starting_structure": "a calculated one from the Alexandria database"}, "values": {"electron_mass_mₑ": 0.65, "electron_masses_by_direction_mₑ": {"along b": 0.28, "along [101]": 1.2, "at 7° from [10−1]": 6.3}, "electron_density_of_states_mass_mₑ": 1.1, "effective_density_of_conduction_states_at_300_K_per_cm3": 2.8e+19, "conduction_bottom_at": "Γ", "distance_to_the_next_conduction_band_eV": 1.06, "hole_mass_mₑ": 0.58, "hole_masses_by_direction_mₑ": {"along b": 0.27, "at 2° from a": 0.9, "at 2° from the normal to the ab plane": 3.0}, "hole_density_of_states_mass_mₑ": 0.8, "effective_density_of_valence_states_at_300_K_per_cm3": 1.8e+19, "valence_top_at": "Γ", "distance_to_the_next_valence_band_eV": 0.14}, "ground_state": {"method": "r²SCAN+rVV10", "program": "dft", "energy_above_hull_meV_per_atom": 17, "magnetic_order": "none"}, "notes_on_the_results": {"notes": ["The remaining notes are on the crystal's structure and ground state.", "At its size, the gap in r²SCAN+rVV10 is typically 20 to 40% too narrow, by our tests, and can be under half the real one."]}, "run_times": {"this_property": ["r²SCAN+rVV10 single point with band energies (8 atoms, 36 k-points, bands at 72 k-points): 15 s on 4 vCPUs (Intel Xeon).", "r²SCAN+rVV10 single point with band energies, 5 runs (8 atoms, 36 k-points): from 6 s (bands at 146 k-points) to 16 s (bands at 320 k-points) on 16 vCPUs, summing to 47 s.", "BoltzTraP2, band interpolation and Boltzmann transport (8 atoms, 3 bands, 606 irreducible k-points): 24 s on 4 vCPUs (AMD EPYC).", "Together these used 15 vCPU-minutes."]}}